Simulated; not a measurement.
{"formula": "C7H7BrOS", "space_group": "P2_12_12_1", "property": "orbital make-up of the electronic states", "method": {"name": "r²SCAN+rVV10, with Löwdin's projections of the states", "program": "our DFT code", "known_error": "In our tests on 61 crystals, our DFT code and VASP agreed within 0.05 eV on a centre and 1 point on a share nine times in ten, but another choice of orbitals often changes a share by 10 to 60% of itself, and typically moves a centre by 0.1 eV, or by 0.3 for an early metal's d and 0.7 for a metal's p."}, "notes": ["Our DFT code projects the states on free atoms' orbitals, made orthogonal by Löwdin's method, and our own script averages over energy, so counts and shares are approximate.", "A shell's centre is the mean energy of the middle 80% of its filled states, over all its element's atoms, and its marks are the means around their 10% and 90% points. Its count includes its share of the bonds, so a formally empty shell has one too.", "Energies are from the valence-band top, and states are counted down to −12 eV. A shell may have gaps between its marks, so its centre is a mean and needn't be a level. Weight in a distant band can pull a mark far out, and the centre too.", "The shares of the highest filled and the lowest empty state are means over any states that are degenerate with them. Those within 0.3 eV can differ, since a flatter band nearby can outweigh that state.", "The rest of the states lies in shells that aren't named, such as most elements' outer s, or in no orbital, as between the atoms.", "These states are calculated without spin–orbit coupling, which would split Br 4p.", "The remaining notes are on the crystal's structure and ground state.", "In a crystal of molecules, the gap in r²SCAN+rVV10 was typically 35 to 45% narrower than by G₀W₀ in our tests."], "caution": "Some of these results are doubtful; see the notes after them.", "values": {"filled_shells": {"C 2p": {"electrons_per_atom": 2.9, "centre_eV": -4.79, "lower_mark_eV": -9.2, "upper_mark_eV": -1.1}, "H 1s": {"electrons_per_atom": 0.7, "centre_eV": -5.74, "lower_mark_eV": -10.1, "upper_mark_eV": -3.3}, "O 2p": {"electrons_per_atom": 4.8, "centre_eV": -2.7, "lower_mark_eV": -6.2, "upper_mark_eV": -0.2}, "S 3p": {"electrons_per_atom": 2.7, "centre_eV": -4.67, "lower_mark_eV": -7.8, "upper_mark_eV": -0.4}, "Br 4p": {"electrons_per_atom": 5.0, "centre_eV": -2.33, "lower_mark_eV": -5.5, "upper_mark_eV": -0.9}}, "shares_within_0.3_eV_of_the_valence_band_top_percent": {"O 2p": 36, "C 2p": 27, "S 3p": 19, "Br 4p": 7, "H 1s": 2, "the rest": 9}, "shares_within_0.3_eV_of_the_conduction_band_bottom_percent": {"C 2p": 84, "S 3p": 3, "Br 4p": 2, "H 1s": 1, "O 2p": 1, "the rest": 10}, "shares_of_the_highest_filled_state_percent": {"O 2p": 38, "C 2p": 27, "S 3p": 18, "Br 4p": 6, "H 1s": 2, "the rest": 9}, "shares_of_the_lowest_empty_state_percent": {"C 2p": 82, "S 3p": 3, "Br 4p": 2, "H 1s": 1, "the rest": 11}}, "structure": {"cell": {"a": 8.505, "b": 9.396, "c": 9.982}, "sites": [["C", "4a", 0.0238, 0.1309, 0.4928], ["C", "4a", 0.0403, 0.1437, 0.3552], ["C", "4a", 0.0687, 0.2437, 0.5745], ["C", "4a", 0.1023, 0.2684, 0.3023], ["C", "4a", 0.1275, 0.3693, 0.5214], ["C", "4a", 0.1465, 0.3819, 0.3831], ["C", "4a", 0.1897, 0.0931, 0.7785], ["H", "4a", 0.0235, 0.5337, 0.9644], ["H", "4a", 0.0052, 0.0576, 0.2898], ["H", "4a", 0.161, 0.4558, 0.5874], ["H", "4a", 0.1551, -0.0018, 0.723], ["H", "4a", 0.198, 0.4776, 0.3411], ["H", "4a", 0.192, 0.0708, 0.8857], ["H", "4a", 0.1976, 0.8652, 0.2444], ["O", "4a", 0.1054, 0.3628, 0.8127], ["S", "4a", 0.0425, 0.2281, 0.7519], ["Br", "4a", 0.1222, 0.2834, 0.1129]], "relaxed_in": "r²SCAN+rVV10", "starting_structure": "a measured one from the Crystallography Open Database"}, "ground_state": {"method": "r²SCAN+rVV10", "program": "our DFT code", "energy_above_hull_meV_per_atom": 234, "magnetic_order": "none"}, "notes_on_the_results": {"notes": ["What a shell has below the lowest energy that is counted, as in the 2s bands of N, O and F, is left out, so its count can be short. That limit may run through a band here, so the marks and centres of H 1s may depend on it.", "The remaining notes are on the crystal's structure and ground state.", "Its volume ends 7% smaller than in the measured structure from which it began. The calculation leaves out thermal and zero-point expansion."]}, "run_times": {"this_property": ["Our DFT code, r²SCAN+rVV10 single point with density of states (68 atoms, 3×3×3 k-mesh, 252-point k-mesh for the density of states): 2.1 min on 16 vCPUs (AMD EPYC)."]}}